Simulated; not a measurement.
{"formula": "Sc4C2BiS", "space_group": "P-6m2", "property": "optical response and colour of a metal", "method": {"name": "r²SCAN", "program": "dft", "known_error": "In our tests on 21 metals, its reflectance near 633 nm missed the measured one by 4 percentage points in the median, but by 19 to 28 in copper, TiN and AuAl₂, and in an earlier test by 38 in VN."}, "notes": ["The spectrum is that of independent particles, without local fields or spin–orbit coupling. The free electrons' damping isn't calculated, but taken as 0.1 eV. The transitions between bands are smeared by 0.1 eV, and their lifetimes, which would smooth peaks and dips, are left out.", "A reflectance is a flat surface's at normal incidence, and the colour is that of its mirror reflection in daylight. They and ε are means over polarisations. The film is free-standing and has that mean ε, and the sunlight is AM1.5G. The sphere is far smaller than the wavelength, and a value for a range is a mean over photon energy.", "The lowest plasmon is taken as the first energy at which ε₁ rises through zero with an ε₂ under 2, or under 5 if that zero is sharp. The strongest peak of energy loss can lie far higher. Over 8 eV ε₁ often grazes zero, so the plasmon can be many eV wide, and another zero could have counted. Its energy hasn't been tested against measurement."], "values": {"unscreened_plasma_energy_of_free_electrons_eV": 3.35, "least_unscreened_plasma_energy_over_polarisations_eV": 0.89, "polarisation_of_plasmon_and_onset": "across c", "lowest_plasmon_eV": 14.28, "interband_onset_eV": null, "reflectance_percent": {"450 nm": 41, "550 nm": 43, "633 nm": 43, "650 nm": 42}, "permittivity_at_633_nm": {"ε1": 7.6, "ε2": 12}, "interband_ε2": {"0.5 eV": 14, "0.75 eV": 17, "1 eV": 28, "1.25 eV": 10, "1.5 eV": 5.9, "2 eV": 12, "3 eV": 9.4, "5 eV": 7.8}, "colour_CIELAB": {"L*": 71, "a*": -1, "b*": 1, "C*": 2}, "sunlight_absorbed_by_an_opaque_piece_percent": 54, "daylight_through_a_10_nm_film_percent": 35, "width_of_hyperbolic_range_eV": 0.0, "absorption_of_a_small_sphere_in_water_um2_per_um3": {"400 to 700 nm": 16, "700 to 1350 nm": 7.3}, "mean_interband_ε2_from_800_to_2500_nm": 16}, "structure": {"cell": {"a": 3.45, "c": 13.256}, "sites": [["Sc", "2g", 0, 0, 0.3687], ["Sc", "2h", "1/3", "2/3", 0.1878], ["C", "2i", "2/3", "1/3", 0.2736], ["Bi", "1a", 0, 0, 0], ["S", "1d", "1/3", "2/3", 0.5]], "relaxed_in": "r²SCAN", "starting_structure": "a calculated one from the Open Quantum Materials Database"}, "ground_state": {"method": "r²SCAN", "program": "dft", "energy_above_hull_meV_per_atom": 0, "magnetic_order": "none"}, "notes_on_the_results": {"notes": ["The free electrons' plasma energy is 3.35 eV (4.1 across c and 0.9 along c). The plasmon is given for light polarised across c, where the crystal conducts best. That polarisation's ε₁ first rises through zero at 0.67 eV, but with an ε₂ of 14 that is too damped to count as a plasmon. The lowest zero that is sharp, or has little loss, is the plasmon at 14.28 eV.", "Up to 8 eV, the mean ε₂ of the transitions between bands has local peaks of 40 at 0.9 eV, 12 at 2.4 eV and 12 at 4.0 eV. For light polarised across c, the ε₂ of the transitions between bands is already over 1 at 0.3 eV, the lowest energy that is looked at, so no onset is given. A clear window, in which it stays under 1 just above the plasmon, is looked for only where the plasmon lies under 5 eV.", "At 633 nm, depending on the polarisation, it reflects 44% across c and 39% along c, a contrast of 5 points.", "Between 0.5 and 5 eV, a small sphere of it in water absorbs with its most prominent peak at 1.52 eV, where its cross-section for each volume is 15 μm² per μm³ and ε is −2.3 + 7.3i for the polarisation that absorbs most. By 5 eV that cross-section has risen further, to 50. The sphere's plasmon needs ε₁ near −3.5 and a small ε₂.", "From 0.89 eV to 1.57 eV, ε₁ is negative for one polarisation and positive for another, and that is the widest of several such stretches. But to count as hyperbolic it has to be larger in size than ε₂ in both, and no such range is 0.05 eV wide. Within that stretch it comes nearest at 1.16 eV, where ε is −18 + 19i across c and 11 + 4.5i along c."]}, "run_times": {"this_property": ["r²SCAN single point with independent-particle optics (8 atoms, 676 k-points, 61 empty bands, k·p interpolation between the k-points): 36 min on 4 vCPUs (AMD EPYC)."]}}